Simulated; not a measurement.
{"formula": "ScCu5", "space_group": "P6/mmm", "property": "relaxed structure and formation energy", "method": {"name": "r²SCAN", "program": "dft", "known_error": "On alloys and other crystals with few anions or none in our tests, it missed measured formation enthalpies by 0.05 eV per atom and volumes by 1.5% on average. Its competing phases and elements may have used any of our builds. Put on one zero, their energies agreed within 0.13 meV per atom in nine of ten, but about one magnetic run in fifty ended in another state."}, "notes": ["A learned potential took the relaxation's first steps, and DFT finished it. No distortion of lower symmetry was looked for, except any that an order of spins or orbitals brings, so the crystal may be unstable against one.", "The hull is built from a list of measured and predicted phases of these elements, in the same method. Most of those were relaxed by a learned potential and then loosely by DFT, which in a few left the potential's cell as it was.", "In our tests the cohesive energies of 22 transition metals missed by 0.4 eV per atom on average, and a compound carries its elements' errors in proportion.", "The states at the Fermi level are averaged over about 0.1 eV.", "A label such as Cu1 counts that element's sites, in the structure's order.", "The formation energy is relative to hcp Sc (ferromagnetic in r²SCAN, unlike the real metal; the moments lower that metal by about 40 meV per Sc atom) and fcc Cu."], "structure": {"cell": {"a": 4.842, "c": 4.039}, "sites": [["Sc", "1a", 0, 0, 0], ["Cu", "2c", "1/3", "2/3", 0], ["Cu", "3g", 0.5, 0, 0.5]], "relaxed_in": "r²SCAN", "before_relaxation": {"source": "a calculated one from the Alexandria database", "space_group": "P6/mmm", "cell": {"a": 4.874, "c": 4.13}, "sites": [["Sc", "1a", 0, 0, 0], ["Cu", "2c", "1/3", "2/3", 0], ["Cu", "3g", 0.5, 0, 0.5]]}}, "values": {"formation_energy_eV_per_atom": -0.134, "energy_above_hull_meV_per_atom": 33, "cohesive_energy_eV_per_atom": 4.05, "band_gap_eV": 0.0, "states_at_fermi_level_per_eV_per_atom": 0.51, "unenhanced_sommerfeld_coefficient_mJ_per_K2_per_mol_of_atoms": 1.2, "density_g_per_cm3": 7.34, "volume_Å3_per_atom": 13.67, "magnetic_order": "none", "dimensions_of_bonding": 3, "is_polar": false, "nearest_neighbours_Å": {"Cu–Cu": 2.42, "Sc–Cu": 2.8}, "neighbours": {"Sc": "18 Cu (6 at 2.80 and 12 at 3.15 Å)", "Cu1": "9 Cu (6 at 2.46 and 3 at 2.80 Å) and 3 Sc at 2.80 Å", "Cu2": "8 Cu (4 at 2.42 and 4 at 2.46 Å) and 4 Sc at 3.15 Å [distorted icosahedron]"}, "lowest_mixture_of_other_formulas": [{"formula": "Sc2Cu7", "space_group": "C2/m", "share_of_atoms": 0.75, "formation_energy_eV_per_atom": -0.219, "structure_is_from": "our own calculations"}, {"formula": "Cu", "share_of_atoms": 0.25}], "energy_above_that_mixture_meV_per_atom": 31}, "notes_on_the_results": {"notes": ["The crystal lies 33 meV per atom above another structure of this formula, one built by analogy with a form of LuCu₅, in space group F-43m. That structure has a formation energy of −0.166 eV per atom and 13.2 Å³ per atom, and is listed with 6 atoms in its primitive cell. On its own mesh of k-points, that structure's gap is zero in r²SCAN.", "The relaxed crystal is itself among the listed phases, one built by analogy with a form of YCu₅.", "No lower state came from starting with parallel or opposed spins."]}, "run_times": {"relaxation_and_ground_state": ["The learned potential PET-MAD, first guess at the structure, which DFT may not use (6 atoms): 11 s on 4 vCPUs (AMD EPYC).", "r²SCAN single point, 9 runs: from 7 s (6 atoms, 576 k-points, light settings) to 23 s (12 atoms, 320 k-points, spin-polarised, light settings) on 4 vCPUs (Intel Xeon), summing to 99 s.", "r²SCAN single point, 2 runs (12 atoms, spin-polarised, light settings): 7 s (288 k-points) and 16 s (384 k-points) on 16 vCPUs.", "r²SCAN relaxation, 2 runs (6 atoms, 5 steps): 14 s (576 k-points) and 20 s (1,200 k-points) on 4 vCPUs (Intel Xeon).", "r²SCAN single point with band energies (6 atoms, 640 k-points, bands at 224 k-points): 19 s on 4 vCPUs (Intel Xeon).", "Together these used 17 vCPU-minutes."]}}